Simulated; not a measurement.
{"formula": "KHgAsCl6", "space_group": "P312", "property": "effective masses", "method": {"name": "r²SCAN+rVV10 without spin–orbit coupling or phonons, as the bare bands' conductivity masses, averaged over each edge's carriers at 300 K", "program": "The DFT code and BoltzTraP2 26.3.1", "known_error": "We have no test on bands as narrow as its holes', whose masses depend strongly on the functional, and whose real carriers often hop as small polarons, while in our tests the electrons' masses of 12 semiconductors were 8% off HSE06's."}, "notes": ["A carrier's mass is the harmonic mean over directions.", "The distance to the next band is the least at one k-point, among the states within 0.1 eV of the edge.", "The remaining notes are on the crystal's structure and ground state.", "The gap of a halide in r²SCAN+rVV10 is typically 25 to 35% too narrow, by our tests."], "structure": {"cell": {"a": 6.727, "c": 6.569}, "sites": [["K", "1a", 0, 0, 0], ["Hg", "1d", "1/3", "2/3", 0.5], ["As", "1f", "2/3", "1/3", 0.5], ["Cl", "6l", 0.3794, 0.0184, 0.2756]], "relaxed_in": "r²SCAN+rVV10", "starting_structure": "a calculated one from the Alexandria database"}, "values": {"electron_mass_mₑ": 1.0, "electron_masses_by_direction_mₑ": {"in the ab plane": 0.99, "along c": 1.1}, "electron_density_of_states_mass_mₑ": 0.95, "effective_density_of_conduction_states_at_300_K_per_cm3": 2.3e+19, "conduction_bottom_at": "Γ", "distance_to_the_next_conduction_band_eV": 0.92, "hole_mass_mₑ": 5.2, "hole_masses_by_direction_mₑ": {"in the ab plane": 9.6, "along c": 2.7}, "hole_density_of_states_mass_mₑ": 4.9, "effective_density_of_valence_states_at_300_K_per_cm3": 2.8e+20, "valence_top_at": "A", "distance_to_the_next_valence_band_eV": 0.36}, "ground_state": {"method": "r²SCAN+rVV10", "program": "dft", "energy_above_hull_meV_per_atom": 76, "magnetic_order": "none"}, "run_times": {"this_property": ["r²SCAN+rVV10 single point with band energies, 2 runs (9 atoms, 4×4×4 k-mesh): 14 s (bands at 6 k-points) and 21 s (bands at 37 k-points) on 4 vCPUs (Intel Xeon).", "r²SCAN+rVV10 single point with band energies, 3 runs (9 atoms, 4×4×4 k-mesh): from 15 s (bands at 105 k-points) to 30 s (bands at 320 k-points) on 16 vCPUs (Intel Xeon), summing to 72 s.", "BoltzTraP2, band interpolation and Boltzmann transport (9 atoms, 4 bands, 108 irreducible k-points): 6 s on 4 vCPUs (Intel Xeon).", "Together these used 22 vCPU-minutes."]}}